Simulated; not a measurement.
{"formula": "PdCrIrO6", "space_group": "P-31c", "property": "plasma frequency and Fermi velocity", "method": {"name": "r²SCAN", "program": "The DFT code and BoltzTraP2 26.3.1", "known_error": "In our tests on 28 metals, its plasma frequencies missed the measured ones by 13% in the median and were mostly too high, most of all in the magnets Fe and FeSn, at 1.7 and 2.6 times the measured."}, "notes": ["BoltzTraP2 interpolated the bands from 884 irreducible k-points. The sums over the Fermi surface are at 300 K, without spin–orbit coupling. The plasma frequency is Drude's, unscreened. All electrons are taken to have one mean free path λ, which isn't calculated. Correlations that make electrons heavier are left out.", "These are the figures of the magnetic order that is given, and can change much with that order.", "The remaining notes are on the crystal's structure and ground state.", "Without a U, r²SCAN can turn an insulating oxide or halide with moments into a metal.", "The magnetic orders were compared without spin–orbit coupling, which is strong on Ir, and can change which is lowest.", "r²SCAN can give a metal moments that are too large, or that the real one lacks, and can choose the wrong order."], "caution": "Some of these results are doubtful; see the notes after them.", "structure": {"cell": {"a": 4.942, "c": 8.699}, "sites": [["Pd", "2b", 0, 0, 0], ["Cr", "2c", "1/3", "2/3", 0.25], ["Ir", "2d", "2/3", "1/3", 0.25], ["O", "12i", -0.0064, 0.3481, 0.6273]], "relaxed_in": "r²SCAN", "starting_structure": "a calculated one from the Alexandria database"}, "values": {"plasma_frequency_eV": 1.01, "rms_fermi_velocity_1e5_m_per_s": 1.28, "resistivity_times_mean_free_path_1e-16_ohm_m2": 70.8, "lowest_plasma_frequency_eV": 0.92, "highest_plasma_frequency_eV": 1.15, "resistivity_times_mean_free_path_along_best_axis_1e-16_ohm_m2": 58.4, "resistivity_times_mean_free_path_along_worst_axis_1e-16_ohm_m2": 79.2, "spin_polarisation_of_current_percent": 100}, "ground_state": {"method": "r²SCAN", "program": "dft", "energy_above_hull_meV_per_atom": 80, "magnetic_order": "ferrimagnetic"}, "notes_on_the_results": {"notes": ["The plasma frequency is 0.92 eV in the ab plane and 1.15 along c, with a root mean square of 1.01.", "The resistivity times λ is 79.2 × 10⁻¹⁶ Ω m² in the ab plane and 58.4 along c, with a harmonic mean of 70.8.", "The mean plasma frequency is 1.01 eV for the majority spin and 0.01 eV for the minority spin, which add in squares. In these sums the two spins have 0.24 and 0.00 states per eV and atom. With one relaxation time, the current's spin polarisation is 100%, in favour of the majority spin.", "In this method it has few carriers, whose number rests on a slight overlap of the bands, so these figures are only rough."]}, "run_times": {"this_property": ["r²SCAN single point with band energies, 8 runs (18 atoms, 600 k-points, spin-polarised): from 19 s (bands at 72 k-points) to 58 s (bands at 442 k-points) on 16 vCPUs (AMD EPYC), summing to 4.7 min.", "BoltzTraP2, band interpolation and Boltzmann transport, 4 runs (18 atoms): from 5 s (12 bands, 72 irreducible k-points) to 12 s (13 bands, 884 irreducible k-points) on 4 vCPUs (AMD EPYC), summing to 32 s.", "Together these used 78 vCPU-minutes."]}}